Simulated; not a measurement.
{"material": "Ba₀.₅Pb₀.₅HfO₃/YIn₀.₅Lu₀.₅O₃ on PbSnO₃(001)", "family": "junctions of perovskite oxides", "design": {"substrate": "PbSnO3", "face": "001", "first": "Ba0.5Pb0.5HfO3", "second": "YIn0.5Lu0.5O3"}, "junction": "Ba₀.₅Pb₀.₅HfO₃/YIn₀.₅Lu₀.₅O₃ on PbSnO₃(001)", "structure": "perovskite", "substrate": "PbSnO₃", "face": "(001)", "method": {"program": "dft", "version": "0.2.0 for most permittivities and relaxations of superlattices", "settings": "PAW at 520 eV. Each layer is relaxed in r²SCAN as a strained bulk crystal. Its band edges are those of a dielectric-dependent hybrid, which is PBE0 with its share of exact exchange set once to the inverse of the layer's electronic permittivity in r²SCAN. r²SCAN adds the shifts from a finer k-mesh and from spin–orbit coupling. The potentials at the atoms of an r²SCAN superlattice line up the two layers, whose middles are held while the interfaces relax, and the barriers are the mean of its two interfaces'."}, "check_against_measurements": {"summary": "The barrier for holes was compared with five measured junctions (Schafranek et al., 2011; Treske et al., 2015; Baniecki et al., 2017; Kim et al., 2019; Hoffmann et al., 2026), which are too few for a verdict. Two of the five are photoemission values that their authors think 0.3 and 0.4 eV too small, and two more junctions were left out since laboratories disagree. Its mean error was 0.58 eV in a value, more than the measured values' mean size of 0.34 eV, and 0.43 eV in a change between two junctions, which beats predicting no change (0.73 eV) only through one of the five. Two barriers calculated as 1.1 eV were measured as 0.16 and 0.30 eV, and one calculated as −0.54 eV as 0.15 eV. HSE06, which hadn't been chosen beforehand, did better on the same five, with 0.37 eV in a value and 0.16 eV in a change. The barrier for electrons did worse than predicting no change, with a mean error of 1.2 eV on six junctions, whose values were derived from valence offsets and gaps, or from tunnelling fits that their authors call underestimates (Kim et al., 2017 and 2019; Cho et al., 2021). Alloys and the gaps are unchecked.", "properties": {"barrier for holes": {"bar": "missed, with too few cases, an error in a change of 0.43 eV, against a bar of 0.35 and 0.73 for predicting no change, and an error in a value of 0.58 eV, against a bar of 0.17", "least_change_taken_as_resolved": "0.75 eV"}}, "failed": {"barrier for electrons": "an error in a change of 0.83 eV, against a bar of 0.13 and 0.27 for predicting no change"}}, "warnings": "An alloy is one small ordered cell, the interfaces are undoped, and the atoms don't vibrate. Whether a layer could be grown, or would relax its strain, separate or take another structure, is untested. Each bulk layer keeps a centre of inversion, so a ferroelectric is calculated unpolarised. The superlattice's free planes can polarise. In five junctions with a titanate, barring their moves in the plane changed the r²SCAN line-up by up to 0.05 eV. Relaxed in the DFT code's r²SCAN, eleven alloys' lattice constants lay from 0.1% below to 0.8% above the interpolated ones, so an alloy's strains can be out by that much. Two B cations in equal amounts are in rock-salt order, whose gap may be far from a random alloy's. The layers share an AO plane at one interface and a BO₂ plane at the other, and the barriers are the mean of the two. Those planes leave no charge even where the cations' valences differ, so any electron gas is left out.", "definitions": "The barrier for electrons is the second layer's conduction edge less the first's, and that for holes is the first's valence edge less the second's. Of the four methods, the last is the result, and the only one that the check against measurements speaks of. The substrate only sets the lattice in the plane. Strain is positive under tension, against a lattice that in an alloy is interpolated linearly between calculated ones.", "barriers_from_the_first_layer_into_the_second_eV": {"r²SCAN": {"electrons": 0.684, "holes": -0.387}, "HSE06": {"electrons": 0.727, "holes": 0.032}, "dielectric-dependent hybrid": {"electrons": 0.831, "holes": 0.243}, "that hybrid with spin–orbit coupling": {"electrons": 1.607, "holes": 0.101}}, "calculated_alignment": "straddling (type I)", "layers": [{"material": "Ba₀.₅Pb₀.₅HfO₃", "is_an_ordered_model_of_an_alloy": true, "strains_along_the_cell_vectors_in_the_plane_percent": [-1.74, -1.74], "principal_strains_in_the_plane_percent": [-1.74, -1.74], "strain_along_the_growth_percent": 1.7, "mean_bonds_A": {"Hf–O": 2.078}, "mean_B_O_B_angles_degrees": {"in the plane": 162.2, "across the plane": 173.5}, "electronic_permittivity_r2scan": 5.05, "share_of_exact_exchange": 0.198, "orbitals_of_the_edges_r2scan": {"valence": {"O 2p": 0.788, "Pb 6s": 0.206}, "conduction": {"O 2s": 0.11, "O 2p": 0.09, "Hf 5s": 0.006, "Hf 6s": 0.008, "Hf 5d": 0.034, "Ba 5s": 0.007, "Ba 6s": 0.053, "Pb 6p": 0.691}}, "gap_eV": {"r²SCAN": 3.897, "HSE06": 4.511, "dielectric-dependent hybrid": 4.824, "that hybrid with spin–orbit coupling": 4.044}, "structure_before_relaxing_A": {"symbols": ["O", "O", "O", "O", "O", "O", "O", "O", "O", "O", "O", "O", "Hf", "Hf", "Hf", "Hf", "Ba", "Pb", "Ba", "Pb"], "cell": [[5.759, 0.0, 0.0], [0.0, 5.759, 0.0], [0.0, 0.0, 8.375766]], "positions": [[1.295775, 1.583725, -0.209412], [4.175275, 1.295775, 0.209412], [1.583725, 4.463225, -0.209412], [4.463225, 4.175275, 0.209412], [0.287925, 0.0, 2.093941], [2.591575, 2.8795, 2.093941], [1.583725, 1.295775, 4.397295], [4.463225, 1.583725, 3.978471], [1.295775, 4.175275, 4.397295], [4.175275, 4.463225, 3.978471], [-0.287925, 0.0, 6.281824], [3.167425, 2.8795, 6.281824], [0.0, 0.0, 0.0], [2.8795, 2.8795, 0.0], [0.0, 0.0, 4.187883], [2.8795, 2.8795, 4.187883], [2.8795, 0.0, 2.093941], [0.0, 2.8795, 2.093941], [2.8795, 0.0, 6.281824], [0.0, 2.8795, 6.281824]]}, "structure_after_relaxing_A": {"symbols": ["O", "O", "O", "O", "O", "O", "O", "O", "O", "O", "O", "O", "Hf", "Hf", "Hf", "Hf", "Ba", "Pb", "Ba", "Pb"], "cell": [[5.759, 0.0, 0.0], [0.0, 5.759, 0.0], [0.0, -0.025688, 8.429068]], "positions": [[1.215036, 1.640547, 8.3646], [4.098689, 1.221161, 0.046701], [1.660311, 4.512151, 8.382367], [4.543964, 4.092765, 0.064468], [0.074, -0.006422, 2.107267], [2.713868, 2.873078, 2.107267], [1.660311, 1.208317, 4.261235], [4.543964, 1.653391, 4.150066], [1.215036, 4.079921, 4.279002], [4.098689, 4.524995, 4.167833], [5.685, -0.019266, 6.321801], [3.045132, 2.860234, 6.321801], [-0.0, -0.0, 0.0], [2.8795, 2.8795, 0.0], [-0.0, -0.012844, 4.214534], [2.8795, 2.866656, 4.214534], [2.893395, -0.006422, 2.107267], [0.115516, 2.873078, 2.107267], [2.865605, -0.019266, 6.321801], [-0.115516, 2.860234, 6.321801]]}}, {"material": "YIn₀.₅Lu₀.₅O₃", "is_an_ordered_model_of_an_alloy": true, "strains_along_the_cell_vectors_in_the_plane_percent": [0.77, 0.77], "principal_strains_in_the_plane_percent": [0.77, 0.77], "strain_along_the_growth_percent": -0.03, "mean_bonds_A": {"In–O": 2.184, "Lu–O": 2.206}, "warning": "The spin–orbit shift of a valence edge with Lu 4f in it is r²SCAN's, and is too large. In LaLuO₃ the DFT code gives 0.21 eV in r²SCAN, and 0.04 eV in the hybrid itself.", "mean_B_O_B_angles_degrees": {"in the plane": 137.8, "across the plane": 131.0}, "electronic_permittivity_r2scan": 4.17, "share_of_exact_exchange": 0.24, "orbitals_of_the_edges_r2scan": {"valence": {"O 2p": 0.77, "In 4d": 0.018, "Lu 4f": 0.192, "Y 4d": 0.011}, "conduction": {"O 2s": 0.26, "O 2p": 0.096, "In 5s": 0.172, "Lu 5s": 0.006, "Lu 6s": 0.119, "Lu 5d": 0.005, "Y 4s": 0.012, "Y 5s": 0.291, "Y 4d": 0.038}}, "gap_eV": {"r²SCAN": 4.193, "HSE06": 5.269, "dielectric-dependent hybrid": 5.898, "that hybrid with spin–orbit coupling": 5.752}, "structure_before_relaxing_A": {"symbols": ["O", "O", "O", "O", "O", "O", "O", "O", "O", "O", "O", "O", "In", "Lu", "Lu", "In", "Y", "Y", "Y", "Y"], "cell": [[5.759, 0.0, 0.0], [0.0, 5.759, 0.0], [0.0, 0.0, 8.044894]], "positions": [[1.295775, 1.583725, -0.201128], [4.175275, 1.295775, 0.201128], [1.583725, 4.463225, -0.201128], [4.463225, 4.175275, 0.201128], [0.287942, 0.0, 2.011224], [2.591558, 2.8795, 2.011224], [1.295775, 1.583725, 4.223575], [4.175275, 1.295775, 3.821319], [1.583725, 4.463225, 4.223575], [4.463225, 4.175275, 3.821319], [-0.287942, 0.0, 6.033671], [3.167442, 2.8795, 6.033671], [0.0, 0.0, 0.0], [2.8795, 2.8795, 0.0], [0.0, 0.0, 4.022447], [2.8795, 2.8795, 4.022447], [2.8795, 0.0, 2.011224], [0.0, 2.8795, 2.011224], [2.8795, 0.0, 6.033671], [0.0, 2.8795, 6.033671]]}, "structure_after_relaxing_A": {"symbols": ["O", "O", "O", "O", "O", "O", "O", "O", "O", "O", "O", "O", "In", "Lu", "Lu", "In", "Y", "Y", "Y", "Y"], "cell": [[5.759, 0.0, 0.0], [0.0, 5.759, 0.0], [0.143584, 0.0, 8.079304]], "positions": [[1.15638, 1.835538, 7.613422], [4.00247, 1.08896, 0.677018], [1.900114, 4.67004, 7.402287], [4.746204, 3.923462, 0.465883], [0.854386, 0.422779, 2.016064], [2.096906, 3.302279, 2.023588], [1.194762, 1.79054, 4.71667], [3.964088, 1.043962, 3.57377], [1.938496, 4.715038, 4.505535], [4.707822, 3.96846, 3.362635], [5.048198, -0.422779, 6.063241], [3.805678, 2.456721, 6.055716], [0.0, 0.0, 0.0], [2.8795, 2.8795, -0.0], [0.071792, 0.0, 4.039652], [2.951292, 2.8795, 4.039652], [2.978619, -0.306935, 2.118026], [-0.027327, 2.572565, 1.921626], [2.923965, 0.306935, 5.961279], [0.170911, 3.186435, 6.157678]]}}], "superlattice": {"thicknesses_A": {"Ba₀.₅Pb₀.₅HfO₃": 23.2, "YIn₀.₅Lu₀.₅O₃": 26.3}, "atoms_held": [1, 3, 6, 8, 11, 14, 17, 20, 23, 26, 29, 31, 34, 36, 39, 42, 45, 48, 51, 53, 56, 59, 63, 66, 70, 73, 76, 79, 82, 85, 89, 92, 95, 98, 102, 105, 108, 111, 115, 118], "structure_before_relaxing_A": {"symbols": ["O", "O", "O", "O", "O", "O", "O", "O", "O", "O", "O", "O", "O", "O", "O", "O", "O", "O", "O", "O", "O", "O", "O", "O", "O", "O", "O", "O", "O", "O", "O", "O", "O", "Hf", "Hf", "Hf", "Hf", "Hf", "Hf", "Hf", "Hf", "Hf", "Hf", "Hf", "Ba", "Ba", "Ba", "Pb", "Pb", "Pb", "Ba", "Ba", "Pb", "Pb", "Pb", "O", "O", "O", "O", "O", "O", "O", "O", "O", "O", "O", "O", "O", "O", "O", "O", "O", "O", "O", "O", "O", "O", "O", "O", "O", "O", "O", "O", "O", "O", "O", "O", "O", "O", "O", "O", "O", "O", "O", "In", "In", "In", "Lu", "Lu", "Lu", "Lu", "Lu", "Lu", "Lu", "In", "In", "In", "Y", "Y", "Y", "Y", "Y", "Y", "Y", "Y", "Y", "Y", "Y", "Y", "Y"], "cell": [[5.759, 0.0, 0.0], [0.0, 5.759, 0.0], [0.466648, -0.070642, 49.437675]], "positions": [[1.681684, 1.595593, 49.373207], [1.215036, 1.640547, 8.3646], [1.215036, 1.614859, 16.793668], [4.098689, 1.195473, 8.475769], [4.098689, 1.169785, 16.904837], [2.126959, 4.467197, 49.390974], [1.660311, 4.512151, 8.382367], [1.660311, 4.486463, 16.811435], [4.543964, 4.067077, 8.493536], [4.543964, 4.041389, 16.922604], [0.074, 5.752578, 2.107267], [5.833, 5.72689, 10.536335], [5.833, 5.701202, 18.965403], [2.713868, 2.873078, 2.107267], [2.713868, 2.84739, 10.536335], [2.713868, 2.821702, 18.965403], [1.660311, 1.208317, 4.261235], [1.660311, 1.182629, 12.690303], [1.660311, 1.156941, 21.119371], [4.543964, 1.653391, 4.150066], [4.543964, 1.627703, 12.579134], [4.543964, 1.602015, 21.008202], [1.215036, 4.079921, 4.279002], [1.215036, 4.054233, 12.70807], [1.215036, 4.028545, 21.137138], [4.098689, 4.524995, 4.167833], [4.098689, 4.499307, 12.596901], [4.098689, 4.473619, 21.025969], [5.685, 5.739734, 6.321801], [5.685, 5.714046, 14.750869], [3.045132, 2.860234, 6.321801], [3.045132, 2.834546, 14.750869], [3.045132, 2.808858, 23.179937], [0.0, 0.0, -0.0], [5.759, 5.733312, 8.429068], [5.759, 5.707624, 16.858136], [2.8795, 2.853812, 8.429068], [2.8795, 2.828124, 16.858136], [5.759, 5.746156, 4.214534], [5.759, 5.720468, 12.643602], [5.759, 5.69478, 21.07267], [2.8795, 2.866656, 4.214534], [2.8795, 2.840968, 12.643602], [2.8795, 2.81528, 21.07267], [2.893395, 5.752578, 2.107267], [2.893395, 5.72689, 10.536335], [2.893395, 5.701202, 18.965403], [0.115516, 2.873078, 2.107267], [0.115516, 2.84739, 10.536335], [5.874516, 2.821702, 18.965403], [2.865605, 5.739734, 6.321801], [2.865605, 5.714046, 14.750869], [5.643484, 2.860234, 6.321801], [5.643484, 2.834546, 14.750869], [5.643484, 2.808858, 23.179937], [1.048692, 1.764896, 24.733881], [1.192276, 1.764896, 32.813185], [1.33586, 1.764896, 40.892489], [4.038366, 1.018318, 25.876781], [4.18195, 1.018318, 33.956085], [4.325534, 1.018318, 42.035389], [4.00247, 1.08896, 0.677018], [1.792426, 4.599398, 24.522746], [1.93601, 4.599398, 32.60205], [2.079594, 4.599398, 40.681354], [4.7821, 3.85282, 25.665646], [4.925684, 3.85282, 33.74495], [5.069268, 3.85282, 41.824254], [4.746204, 3.923462, 0.465883], [0.890282, 0.352137, 27.215827], [1.033866, 0.352137, 35.295131], [1.17745, 0.352137, 43.374435], [2.132802, 3.231637, 27.223351], [2.276386, 3.231637, 35.302655], [2.41997, 3.231637, 43.381959], [1.230658, 1.719898, 29.916433], [1.374242, 1.719898, 37.995737], [1.517826, 1.719898, 46.075041], [3.999984, 0.97332, 28.773533], [4.143568, 0.97332, 36.852837], [4.287152, 0.97332, 44.932141], [1.974392, 4.644396, 29.705298], [2.117976, 4.644396, 37.784602], [2.26156, 4.644396, 45.863906], [4.743718, 3.897818, 28.562398], [4.887302, 3.897818, 36.641702], [5.030886, 3.897818, 44.721006], [4.94051, 5.265579, 23.1837], [5.084094, 5.265579, 31.263004], [5.227678, 5.265579, 39.342308], [5.371262, 5.265579, 47.421612], [3.841574, 2.386079, 31.255479], [3.985158, 2.386079, 39.334783], [4.128742, 2.386079, 47.414087], [5.794896, 5.688358, 25.199763], [5.93848, 5.688358, 33.279067], [6.082064, 5.688358, 41.358371], [2.915396, 2.808858, 25.199763], [3.05898, 2.808858, 33.279067], [3.202564, 2.808858, 41.358371], [2.8795, 2.8795, -0.0], [5.866688, 5.688358, 29.239415], [6.010272, 5.688358, 37.318719], [6.153856, 5.688358, 45.398023], [2.987188, 2.808858, 29.239415], [3.130772, 2.808858, 37.318719], [3.274356, 2.808858, 45.398023], [3.014515, 5.381423, 27.317789], [3.158099, 5.381423, 35.397093], [3.301683, 5.381423, 43.476397], [5.767569, 2.501923, 27.121389], [5.911153, 2.501923, 35.200693], [6.054737, 2.501923, 43.279997], [2.816277, 0.236293, 23.081738], [2.959861, 0.236293, 31.161042], [3.103445, 0.236293, 39.240346], [3.247029, 0.236293, 47.31965], [5.965807, 3.115793, 31.357441], [6.109391, 3.115793, 39.436745], [0.493975, 3.115793, 47.516049]]}, "structure_after_relaxing_A": {"symbols": ["O", "O", "O", "O", "O", "O", "O", "O", "O", "O", "O", "O", "O", "O", "O", "O", "O", "O", "O", "O", "O", "O", "O", "O", "O", "O", "O", "O", "O", "O", "O", "O", "O", "Hf", "Hf", "Hf", "Hf", "Hf", "Hf", "Hf", "Hf", "Hf", "Hf", "Hf", "Ba", "Ba", "Ba", "Pb", "Pb", "Pb", "Ba", "Ba", "Pb", "Pb", "Pb", "O", "O", "O", "O", "O", "O", "O", "O", "O", "O", "O", "O", "O", "O", "O", "O", "O", "O", "O", "O", "O", "O", "O", "O", "O", "O", "O", "O", "O", "O", "O", "O", "O", "O", "O", "O", "O", "O", "O", "In", "In", "In", "Lu", "Lu", "Lu", "Lu", "Lu", "Lu", "Lu", "In", "In", "In", "Y", "Y", "Y", "Y", "Y", "Y", "Y", "Y", "Y", "Y", "Y", "Y", "Y"], "cell": [[5.759, 0.0, 0.0], [0.0, 5.759, 0.0], [0.466648, -0.070642, 49.437675]], "positions": [[1.597245, 1.528315, 48.91588], [1.215036, 1.640547, 8.3646], [1.249978, 1.564799, 16.811469], [4.098689, 1.195473, 8.475769], [4.115369, 1.176542, 16.923621], [2.136413, 4.521328, 48.830446], [1.660311, 4.512151, 8.382367], [1.641164, 4.459852, 16.782213], [4.543964, 4.067077, 8.493536], [4.528937, 4.042796, 16.885103], [0.160717, 5.595616, 2.069511], [5.833, 5.72689, 10.536335], [5.808612, 5.512349, 18.975571], [2.567287, 2.915103, 2.133981], [2.713868, 2.84739, 10.536335], [2.687968, 2.857869, 18.971079], [1.551741, 1.254336, 4.32608], [1.660311, 1.182629, 12.690303], [1.723951, 1.03419, 21.267978], [4.347224, 1.454982, 4.125495], [4.543964, 1.627703, 12.579134], [4.53402, 1.600192, 20.719428], [1.280976, 4.157149, 4.373279], [1.215036, 4.054233, 12.70807], [1.17908, 4.005761, 21.13953], [4.205121, 4.367049, 4.107167], [4.098689, 4.499307, 12.596901], [3.939345, 4.575351, 21.22405], [5.635762, 5.595848, 6.328216], [5.685, 5.714046, 14.750869], [3.05869, 2.884085, 6.334297], [3.045132, 2.834546, 14.750869], [3.180564, 2.382958, 23.08457], [-0.078288, -0.022863, -0.06193], [5.759, 5.733312, 8.429068], [5.754045, 5.707609, 16.851719], [2.8795, 2.853812, 8.429068], [2.873051, 2.826586, 16.85788], [5.741711, 5.757702, 4.216559], [5.759, 5.720468, 12.643602], [5.740605, 5.709791, 21.089596], [2.837935, 2.848962, 4.214686], [2.8795, 2.840968, 12.643602], [2.882741, 2.819347, 21.078322], [2.855971, 5.73414, 2.177814], [2.893395, 5.72689, 10.536335], [2.882435, 5.717945, 18.967477], [0.046877, 3.023668, 2.203806], [0.115516, 2.84739, 10.536335], [5.856935, 2.9449, 18.925455], [2.857838, 5.751184, 6.306867], [2.865605, 5.714046, 14.750869], [5.633429, 3.028002, 6.352257], [5.643484, 2.834546, 14.750869], [5.676659, 2.795126, 23.258124], [0.96143, 1.892931, 24.999785], [1.192276, 1.764896, 32.813185], [1.330324, 1.773574, 40.896957], [4.091684, 1.105506, 25.771657], [4.18195, 1.018318, 33.956085], [4.345956, 1.026189, 42.006959], [3.915791, 0.913901, 0.097578], [2.027602, 4.809606, 24.58227], [1.93601, 4.599398, 32.60205], [2.075305, 4.590036, 40.665212], [4.72235, 3.985121, 25.623132], [4.925684, 3.85282, 33.74495], [5.045864, 3.878824, 41.855298], [4.869987, 3.818648, 0.1962], [0.951646, 0.363294, 27.234446], [1.033866, 0.352137, 35.295131], [1.246398, 0.349382, 43.358021], [2.114608, 3.291221, 27.229562], [2.276386, 3.231637, 35.302655], [2.421729, 3.24316, 43.385321], [1.274984, 1.718736, 29.931543], [1.374242, 1.719898, 37.995737], [1.584558, 1.691366, 46.080631], [4.093677, 1.078186, 28.6368], [4.143568, 0.97332, 36.852837], [4.413468, 1.027989, 44.849384], [1.952449, 4.630453, 29.772984], [2.117976, 4.644396, 37.784602], [2.323092, 4.643109, 45.922234], [4.712004, 3.981145, 28.497145], [4.887302, 3.897818, 36.641702], [5.069095, 3.9168, 44.711135], [5.300041, 5.953812, 23.10397], [5.076102, 5.27709, 31.252538], [5.227678, 5.265579, 39.342308], [5.481322, 5.270319, 47.414838], [3.860028, 2.390952, 31.243804], [3.985158, 2.386079, 39.334783], [4.13509, 2.43824, 47.34344], [5.931251, 5.682598, 25.229009], [5.93848, 5.688358, 33.279067], [6.103128, 5.683936, 41.355016], [2.857576, 2.837355, 25.237629], [3.05898, 2.808858, 33.279067], [3.197697, 2.81139, 41.359452], [2.939398, 2.892, -0.039913], [5.894175, 5.709105, 29.228387], [6.010272, 5.688358, 37.318719], [6.234618, 5.668527, 45.365713], [2.998777, 2.843136, 29.222976], [3.130772, 2.808858, 37.318719], [3.303351, 2.812065, 45.366139], [3.104428, 5.418955, 27.217994], [3.158099, 5.381423, 35.397093], [3.383725, 5.379959, 43.463492], [5.732311, 2.500603, 27.091706], [5.911153, 2.501923, 35.200693], [6.045375, 2.479293, 43.278326], [3.053489, 0.128599, 23.016966], [2.947757, 0.244603, 31.182102], [3.103445, 0.236293, 39.240346], [3.272383, 0.270839, 47.411186], [5.990418, 3.132361, 31.348037], [6.109391, 3.115793, 39.436745], [0.52411, 3.06169, 47.498648]]}}, "run_times": ["r²SCAN relaxation of a strained layer in the DFT code, 4 runs (20 atoms): 46 to 171 s each on 16 vCPUs (AMD EPYC, Intel Xeon).", "r²SCAN bands and permittivity of a strained layer in the DFT code, 2 runs (20 atoms): 233 to 369 s each on 16 vCPUs (AMD EPYC, Intel Xeon).", "r²SCAN, HSE06, dielectric-dependent hybrid and spin–orbit levels of a strained layer in the DFT code, 2 runs (20 atoms): 239 to 334 s each on 16 vCPUs (Intel Xeon).", "r²SCAN relaxation of the superlattice (120 atoms): 639 s on 16 vCPUs (Intel Xeon)."]}